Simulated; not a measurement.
{"formula": "CaPdGa", "space_group": "Pnma", "property": "orbital make-up of the electronic states", "method": {"name": "r²SCAN, with Löwdin's projections of the states", "program": "our DFT code", "known_error": "In our tests on 61 crystals, our DFT code and VASP agreed within 0.05 eV on a centre and 1 point on a share nine times in ten, but another choice of orbitals often changes a share by 10 to 60% of itself, and typically moves a centre by 0.1 eV, or by 0.3 for an early metal's d and 0.7 for a metal's p."}, "notes": ["Our DFT code projects the states on free atoms' orbitals, made orthogonal by Löwdin's method, and our own script averages over energy, so counts and shares are approximate.", "A shell's centre is the mean energy of the middle 80% of its filled states, over all its element's atoms, and its marks are the means around their 10% and 90% points. Its count includes its share of the bonds, so a formally empty shell has one too.", "Energies are from the Fermi level, and states are counted down to −12 eV, or −17 for Ga 4s and Ga 4p. A shell may have gaps between its marks, so its centre is a mean and needn't be a level. Weight in a distant band can pull a mark far out, and the centre too.", "Densities of states are of both spins, and are converged to about 5%, except beside narrow peaks and in dips. Those at the Fermi level are averaged over about 0.1 eV, so beside a steep edge they take in its tail.", "The rest of the states lies in shells that aren't named, such as most elements' outer s, or in no orbital, as between the atoms. Most metals' empty p shells aren't projected on, so their neighbours' counts and shares take in part of that weight.", "The empty d shell of Ca is projected on for the shares, and not for the counts.", "The d shell of Ca is wide enough to take in part of the neighbours' states, so its weight at the Fermi level can be too high."], "caution": "The crystal's structure or ground state is in some doubt; see the notes after the results.", "structure": {"cell": {"a": 7.127, "b": 4.463, "c": 7.574}, "sites": [["Ca", "4c", 0.0148, 0.25, 0.1881], ["Pd", "4c", 0.2993, 0.25, 0.8957], ["Ga", "4c", 0.166, 0.25, 0.5757]], "relaxed_in": "r²SCAN", "starting_structure": "a calculated one from the Alexandria database"}, "values": {"filled_shells": {"Pd 4d": {"electrons_per_atom": 9.4, "centre_eV": -3.25, "lower_mark_eV": -4.2, "upper_mark_eV": -2.3}, "Ga 4s": {"electrons_per_atom": 1.4, "centre_eV": -6.27, "lower_mark_eV": -7.9, "upper_mark_eV": -1.5}, "Ga 4p": {"electrons_per_atom": 2.5, "centre_eV": -2.34, "lower_mark_eV": -4.6, "upper_mark_eV": -0.2}}, "states_at_the_fermi_level_per_eV_per_atom": 0.57, "mean_states_per_eV_per_atom_in_ranges_from_the_fermi_level": {"−1.5 to 0 eV": 0.41, "−0.3 to 0 eV": 0.6, "0 to 0.3 eV": 0.54, "0 to 1.5 eV": 0.46}, "shares_at_the_fermi_level_percent": {"Ga 4p": 52, "Ca 3d": 23, "Pd 4d": 13, "Ga 4s": 3, "the rest": 9}, "states_at_the_fermi_level_per_eV_per_atom_of_its_element": {"Ca 3d": 0.39, "Pd 4d": 0.23, "Ga 4s": 0.049, "Ga 4p": 0.88}}, "ground_state": {"method": "r²SCAN", "program": "our DFT code", "energy_above_hull_meV_per_atom": 0, "magnetic_order": "none"}, "notes_on_the_results": {"notes": ["Within 1.5 eV of the Fermi level the density of states, per eV and atom and averaged over about 0.1 eV, is highest (0.60) at −0.15 eV. Within 1.5 eV of the Fermi level it is lowest (0.31) at −1.05 eV.", "The remaining notes are on the crystal's structure and ground state.", "Learned potentials relaxed some other structures of this formula and put them higher, and DFT didn't calculate them, so one may still be lower."]}, "run_times": {"this_property": ["Our DFT code, r²SCAN single point with density of states, 2 runs (12 atoms, 200 k-points, 1,215-point k-mesh for the density of states): 34 to 57 s each on 16 vCPUs (AMD EPYC).", "Of these, the runs added for the analysis of the shells (methods run: r²SCAN) used 15 vCPU-minutes.", "Of these, the runs added for the analysis of the Fermi level (methods run: r²SCAN) used 9.1 vCPU-minutes.", "A calculation may also rest on runs that weren't added for it."]}}